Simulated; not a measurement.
{"formula": "Na2SO4", "space_group": "Fddd", "property": "relaxed structure and ground state", "method": {"name": "RPBE", "program": "dft", "in_general": "The crystal is relaxed with density functional theory in a plane-wave PAW code, using RPBE, a GGA functional, with spin. DFT starts from a learned potential's guess (PET-MAD or PET-OMat) where that lies near the starting structure, and from the starting structure too where the guess goes far. A few collinear magnetic orders are tried wherever a moment survives, and the relaxation keeps the starting symmetry unless such an order lowers it. All this is at 0 K, for perfectly ordered crystals, without zero-point energy, spin–orbit coupling, a Hubbard U or long-range dispersion forces."}, "values": {"volume_Å3_per_atom": 14.1, "density_g_per_cm3": 2.39, "formation_energy_eV_per_atom": -1.666, "band_gap_eV": 4.91, "least_direct_gap_eV": 4.91, "magnetic_order": "none"}, "structure": {"origin_choice": 2, "cell": {"a": 6.059, "b": 10.226, "c": 12.743}, "sites": [["Na", "16f", 0.125, 0.4382, 0.125], ["S", "8a", 0.125, 0.125, 0.125], ["O", "32h", 0.0189, 0.2882, 0.4418]], "relaxed_in": "RPBE", "starting_structure": "a measured one from the Crystallography Open Database", "before_relaxation": {"space_group": "Fddd", "origin_choice": 2, "cell": {"a": 5.868, "b": 9.829, "c": 12.302}, "sites": [["Na", "16f", 0.125, 0.4416, 0.125], ["S", "8a", 0.125, 0.125, 0.125], ["O", "32h", 0.0207, 0.2862, 0.4428]]}}, "measured": ["Measured at an unlisted temperature: a = 5.868 Å, b = 9.829 Å and c = 12.302 Å (Hawthorne and Ferguson, The Canadian Mineralogist 13, 181, 1975; COD 9004092). The relaxed volume is 11.3% larger. In the measured cell, the relaxed fractional coordinates put every atom within 0.04 Å of its measured place."], "notes_on_the_results": {"notes": ["Relaxed Na₂SO₄: space group Fddd, 14 atoms in the primitive cell, 14.10 Å³ per atom, 2.39 g/cm³", "Neighbours: Na has 6 O (2 at 2.43, 2 at 2.53 and 2 at 2.62 Å). S has 4 O at 1.51 Å. O has 1 S at 1.51 Å and 3 Na (1 at 2.43, 1 at 2.53 and 1 at 2.62 Å). The shortest Na–Na distance is 3.29 Å.", "Formation energy: −1.666 eV per atom, from bcc Na (space group Im-3m), orthorhombic S₈ (space group Fddd) and O₂ molecules.", "Magnetism: no moments survive from a start with parallel spins.", "Band gap (RPBE): 4.91 eV, direct, at Γ. The valence bands are as high at a point near k = (0.33, 0, 0), to within 0.01 eV. Here k is in the reciprocal axes of the conventional cell."]}, "run_times": {"this_calculation": ["RPBE single point, 2 runs (14 atoms): 3 s (180 k-points) and 5 s (63 k-points, spin-polarised) on 4 vCPUs (AMD EPYC).", "RPBE relaxation (14 atoms, 63 k-points, 9 steps): 14 s on 4 vCPUs (AMD EPYC).", "RPBE single point with band energies, 2 runs (14 atoms, 48 k-points): 2 s (bands at 14 k-points) and 5 s (bands at 58 k-points) on 4 vCPUs (AMD EPYC).", "Together these used 1.9 vCPU-minutes."]}}